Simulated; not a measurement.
{"formula": "MgIn2Ga2", "space_group": "P4/mbm", "property": "orbital make-up of the electronic states", "method": {"name": "r²SCAN, with Löwdin's projections of the states", "program": "our DFT code", "known_error": "In our tests on 61 crystals, our DFT code and VASP agreed within 0.05 eV on a centre and 1 point on a share nine times in ten, but another choice of orbitals often changes a share by 10 to 60% of itself, and typically moves a centre by 0.1 eV, or by 0.3 for an early metal's d and 0.7 for a metal's p."}, "notes": ["Our DFT code projects the states on free atoms' orbitals, made orthogonal by Löwdin's method, and our own script averages over energy, so counts and shares are approximate.", "A shell's centre is the mean energy of the middle 80% of its filled states, over all its element's atoms, and its marks are the means around their 10% and 90% points. Its count includes its share of the bonds, so a formally empty shell has one too.", "Energies are from the Fermi level, and states are counted down to −17 eV. A shell may have gaps between its marks, so its centre is a mean and needn't be a level. Weight in a distant band can pull a mark far out, and the centre too.", "Densities of states are of both spins, and are converged to about 5%, except beside narrow peaks and in dips. Those at the Fermi level are averaged over about 0.1 eV, so beside a steep edge they take in its tail.", "The rest of the states lies in shells that aren't named, such as most elements' outer s, or in no orbital, as between the atoms. Most metals' empty p shells aren't projected on, so their neighbours' counts and shares take in part of that weight.", "These states are calculated without spin–orbit coupling, which would split In 5p."], "values": {"filled_shells": {"In 5s": {"electrons_per_atom": 1.2, "centre_eV": -4.73, "lower_mark_eV": -8.9, "upper_mark_eV": -1.1}, "In 5p": {"electrons_per_atom": 1.9, "centre_eV": -3.64, "lower_mark_eV": -8.5, "upper_mark_eV": -0.6}, "Ga 4s": {"electrons_per_atom": 1.3, "centre_eV": -5.89, "lower_mark_eV": -9.5, "upper_mark_eV": -1.5}, "Ga 4p": {"electrons_per_atom": 2.3, "centre_eV": -3.44, "lower_mark_eV": -7.7, "upper_mark_eV": -0.6}}, "states_at_the_fermi_level_per_eV_per_atom": 0.42, "mean_states_per_eV_per_atom_in_ranges_from_the_fermi_level": {"−1.5 to 0 eV": 0.39, "−0.3 to 0 eV": 0.41, "0 to 0.3 eV": 0.39, "0 to 1.5 eV": 0.39}, "shares_at_the_fermi_level_percent": {"Ga 4p": 36, "In 5p": 32, "In 5s": 14, "Ga 4s": 8, "the rest": 9}, "states_at_the_fermi_level_per_eV_per_atom_of_its_element": {"In 5s": 0.15, "In 5p": 0.34, "Ga 4s": 0.09, "Ga 4p": 0.38}}, "structure": {"cell": {"a": 7.305, "c": 4.121}, "sites": [["Mg", "2a", 0, 0, 0], ["In", "4h", 0.1802, 0.6802, 0.5], ["Ga", "4g", 0.3756, 0.8756, 0]], "relaxed_in": "r²SCAN", "starting_structure": "a calculated one from the Alexandria database"}, "ground_state": {"method": "r²SCAN", "program": "our DFT code", "energy_above_hull_meV_per_atom": 98, "magnetic_order": "none"}, "notes_on_the_results": {"notes": ["Within 1.5 eV of the Fermi level the density of states, per eV and atom and averaged over about 0.1 eV, is highest (0.46) at the upper end of that range. Within 1.5 eV of the Fermi level it is lowest (0.36) at +0.95 eV."]}, "run_times": {"this_property": ["Our DFT code, r²SCAN single point with density of states (10 atoms, 225 k-points, 1,296-point k-mesh for the density of states): 15 s on 16 vCPUs (AMD EPYC)."]}}